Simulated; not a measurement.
{"formula": "BaZnF4", "space_group": "Cmc2_1", "property": "the elastic constants, and the bulk, shear and Young's moduli, in HSE06+D3", "method": {"name": "small strains in HSE06, starting from the crystal as relaxed in HSE06+D3", "program": "dft", "run_in": "HSE06+D3", "as_run": ["The DFT code strained the relaxed crystal in HSE06+D3. Its stresses are corrected for a coarse k-mesh by runs of r²SCAN+rVV10."], "by_quantity": ["bulk modulus: HSE06+D3, Hill's mean"], "in_general": "The crystal is relaxed in HSE06, with D3 dispersion if its ground state is in HSE06+D3 or has layers, chains or molecules, and strained slightly along each independent direction, in its magnetic order. Each cell's atoms are relaxed on a coarse k-mesh, and r²SCAN's change of stress on a fine one corrects for that, except in magnetic, correlated or nearly gapless insulators. The moduli are Hill's means at 0 K. The DFT code relaxes the crystal and each strained cell's atoms, and gives the stresses. Our own scripts combine them and fit the constants."}, "notes": ["The DFT code strained the relaxed crystal in HSE06+D3. Its stresses are corrected for a coarse k-mesh by runs of r²SCAN+rVV10."], "values": {"bulk_modulus_in_HSE06+D3_in_GPa": 63, "shear_modulus_in_HSE06+D3_in_GPa": 27, "Young's_modulus_in_HSE06+D3_in_GPa": 72}, "structure": {"cell": {"a": 4.174, "b": 14.529, "c": 5.829}, "sites": [["Ba", "4a", 0, 0.1484, 0], ["Zn", "4a", 0, 0.4131, 0.0407], ["F", "4a", 0, 0.0779, 0.5552], ["F", "4a", 0, 0.3007, 0.2398], ["F", "4a", 0, 0.333, 0.7685], ["F", "4a", 0, 0.4699, 0.3691]], "relaxed_in": "HSE06+D3", "starting_structure": "a measured one from the Crystallography Open Database"}, "notes_on_the_results": {"notes": ["Elastic constants in GPa (atoms relaxed under strains of about 1%, x along a and y in the plane of a and b): C₁₁ = 141, C₁₂ = 45.3, C₁₃ = 68.5, C₂₂ = 77.3, C₂₃ = 36.5, C₃₃ = 85.2, C₄₄ = 19.6, C₅₅ = 44.7, C₆₆ = 29.6.", "A polycrystal, by Hill's mean: bulk modulus 62.9 GPa, shear modulus 27.3 GPa, Young's modulus 71.6 GPa, Poisson's ratio 0.31.", "Held at the hybrid's lattice and not its own, and with its atoms relaxed, r²SCAN+rVV10 gives a bulk modulus of 61.1 GPa and a shear modulus of 27.6 GPa."]}, "run_times": {"this_calculation": ["r²SCAN+rVV10 relaxation in a fixed cell for the elastic constants, 7 runs (12 atoms, 135 k-points): from 32 s (6 steps) to 68 s (7 steps) on 16 vCPUs, summing to 6.0 min.", "HSE06+D3 relaxation in a fixed cell for the elastic constants, 6 runs (12 atoms, 36 k-points): from 2.1 min (5 steps) to 3.6 min (6 steps) on 16 vCPUs, summing to 18 min.", "r²SCAN+rVV10 single point for the elastic constants, 12 runs (12 atoms): from 12 s (36 k-points) to 36 s (135 k-points) on 4 vCPUs, summing to 4.3 min.", "Together these used 6.6 vCPU-hours."]}}